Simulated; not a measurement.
{"formula": "FeCu", "space_group": "Cmme", "property": "orbital make-up of the electronic states", "method": {"name": "r²SCAN, with Löwdin's projections of the states", "program": "our DFT code", "known_error": "In our tests on 61 crystals, our DFT code and VASP agreed within 0.05 eV on a centre and 1 point on a share nine times in ten, but another choice of orbitals often changes a share by 10 to 60% of itself, and typically moves a centre by 0.1 eV, or by 0.3 for an early metal's d and 0.7 for a metal's p."}, "notes": ["Our DFT code projects the states on free atoms' orbitals, made orthogonal by Löwdin's method, and our own script averages over energy, so counts and shares are approximate.", "A shell's centre is the mean energy of the middle 80% of its filled states, over all its element's atoms, and its marks are the means around their 10% and 90% points. Its count includes its share of the bonds, so a formally empty shell has one too.", "Energies are from the Fermi level, and states are counted down to −12 eV. A shell may have gaps between its marks, so its centre is a mean and needn't be a level. Weight in a distant band can pull a mark far out, and the centre too.", "Densities of states are of both spins, and are converged to about 5%, except beside narrow peaks and in dips. Those at the Fermi level are averaged over about 0.1 eV, so beside a steep edge they take in its tail.", "The rest of the states lies in shells that aren't named, such as most elements' outer s, or in no orbital, as between the atoms. Most metals' empty p shells aren't projected on, so their neighbours' counts and shares take in part of that weight.", "The remaining notes are on the crystal's structure and ground state.", "r²SCAN puts the magnetic metals Cr, Fe and Co too low in energy beside many of their compounds, so one that has been made can seem unstable, most of all where that element is among its competing phases.", "r²SCAN can give a metal moments that are too large, or that the real one lacks, and can choose the wrong order."], "values": {"filled_shells": {"Fe 3d": {"electrons_per_atom": 6.7, "centre_eV": -2.79, "lower_mark_eV": -4.9, "upper_mark_eV": -0.9}, "Cu 3d": {"electrons_per_atom": 9.8, "centre_eV": -3.19, "lower_mark_eV": -4.7, "upper_mark_eV": -1.9}}, "states_at_the_fermi_level_per_eV_per_atom": 0.47, "mean_states_per_eV_per_atom_in_ranges_from_the_fermi_level": {"−1.5 to 0 eV": 0.69, "−0.3 to 0 eV": 0.46, "0 to 0.3 eV": 0.51, "0 to 1.5 eV": 0.56}, "shares_at_the_fermi_level_percent": {"Fe 3d": 54, "Cu 3d": 13, "the rest": 33}, "states_at_the_fermi_level_per_eV_per_atom_of_its_element": {"Fe 3d": 0.5, "Cu 3d": 0.12}}, "structure": {"cell": {"a": 3.242, "b": 3.749, "c": 7.723}, "sites": [["Fe", "4g", 0, 0.25, 0.1257], ["Cu", "4g", 0, 0.25, 0.6225]], "relaxed_in": "r²SCAN", "starting_structure": "a calculated one from the Alexandria database"}, "ground_state": {"method": "r²SCAN", "program": "our DFT code", "energy_above_hull_meV_per_atom": 65, "magnetic_order": "antiferromagnetic"}, "notes_on_the_results": {"notes": ["Within 1.5 eV of the Fermi level the density of states, per eV and atom and averaged over about 0.1 eV, is highest (1.08) at the lower end of that range. Within 1.5 eV of the Fermi level it is lowest (0.45) at −0.15 eV."]}, "run_times": {"this_property": ["Our DFT code, r²SCAN single point with density of states (8 atoms, 588 k-points, 3,645-point k-mesh for the density of states, spin-polarised): 49 s on 16 vCPUs (Intel Xeon)."]}}